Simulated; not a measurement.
{"formula": "Cu3Sn", "space_group": "Fm-3m", "property": "Mössbauer parameters", "of": {"nucleus": "119Sn"}, "method": {"name": "r²SCAN", "program": "dft", "known_error": "In our tests its isomer shifts missed 27 measured ones by 0.12 mm/s on average, and its splittings were typically a quarter off, and too large for tin(II)."}, "notes": ["The parameters are for atoms at rest.", "The isomer shift is against CaSnO₃ or SnO₂, from the density at the nucleus by a straight line that is fitted to measured shifts. How well it ranks similar crystals hasn't been tested.", "The values leave out spin–orbit coupling.", "The remaining notes are on the crystal's structure and ground state.", "r²SCAN puts grey tin, the reference for Sn, about 0.1 eV per atom too far below white tin, the metal (against the real difference in Mehl et al., arXiv:2010.07168). So a metal's formation energy can be about 0.1 eV too high for each Sn atom, as our fit to measured intermetallics also finds, with a wide scatter. That changes its energy above the hull only where elemental Sn is a competing phase."], "caution": "The crystal's structure or ground state is in some doubt; see the notes after the results.", "values": {"sites": {"Sn": {"isomer_shift_mm_per_s": 1.51, "quadrupole_splitting_mm_per_s": 0}}}, "structure": {"cell": {"a": 6.082}, "sites": [["Cu", "4a", 0, 0, 0], ["Cu", "8c", 0.25, 0.25, 0.25], ["Sn", "4b", 0.5, 0.5, 0.5]], "relaxed_in": "r²SCAN", "starting_structure": "a calculated one from the Materials Project"}, "ground_state": {"method": "r²SCAN", "program": "dft", "energy_above_hull_meV_per_atom": 89, "magnetic_order": "none"}, "notes_on_the_results": {"notes": ["By Löwdin's projections, Sn's valence shell holds 1.51 s and 3.58 p electrons. These counts move charge from anions to cations, so they compare only between sites with like neighbours, and to about 0.03 electron. In a few test crystals an s electron was worth about +3.6 mm/s of shift, and a p electron −0.4.", "The remaining notes are on the crystal's structure and ground state.", "Another structure of this formula, one from the Materials Project in space group P6_3/mmc, lies 62 meV per atom below the crystal."]}, "run_times": {"this_property": ["r²SCAN single point with electric field gradients, 2 runs (4 atoms): 9 s (19×19×19 k-mesh) and 16 s (26×26×26 k-mesh) on 4 vCPUs (AMD EPYC).", "r²SCAN single point (4 atoms, 16×16×16 k-mesh): 16 s on 4 vCPUs (AMD EPYC).", "Together these used 2.7 vCPU-minutes."]}}